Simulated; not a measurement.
{"formula": "CaCo(AsO4)(OH)", "space_group": "P2_12_12_1", "property": "relaxed structure and formation energy", "method": {"name": "r²SCAN+U (U = 2.3 eV on Co)", "program": "dft", "known_error": "On oxides and halides with a U in our tests, it missed measured formation enthalpies by 0.03 eV per atom and volumes by 1% on average. Its competing phases and elements may have used any of our builds. Put on one zero, their energies agreed within 0.13 meV per atom in nine of ten, but about one magnetic run in fifty ended in another state."}, "notes": ["The hull is built from a list of measured and predicted phases of these elements, in the same method. Most of those were relaxed by a learned potential and then loosely by DFT, which in a few left the potential's cell as it was.", "The energies of the metals with a U, and of O₂, F₂ and Cl₂, each have a shift that is fitted to measured formation enthalpies.", "A label such as O1 counts that element's sites, in the structure's order.", "Our list of phases has no other structure of this formula, so none was compared.", "In our tests on oxides, the gap in r²SCAN with a U missed measured ones by 0.5 eV on average, and was about as often too wide as too narrow.", "r²SCAN+U can choose the wrong magnetic order, or give one to a crystal that really has none."], "caution": "Some of these results are doubtful; see the notes after them.", "values": {"formation_energy_eV_per_atom": -1.964, "energy_above_hull_meV_per_atom": 0, "band_gap_eV": 2.95, "gap_is_direct": true, "least_direct_gap_eV": 2.95, "density_g_per_cm3": 4.24, "volume_Å3_per_atom": 11.09, "magnetic_order": "antiferromagnetic", "kind_of_order_is_decided_in_this_method": true, "net_moment_μB_per_formula_unit": 0.0, "dimensions_of_bonding": 3, "is_polar": false, "nearest_neighbours_Å": {"H–O": 0.98, "As–O": 1.69, "Co–O": 1.97, "Ca–O": 2.3}, "neighbours": {"Ca": "8 O at 2.30 to 2.69 Å", "Co": "6 O at 1.97 to 2.19 Å [CoO₆ octahedron, uneven bonds, angles 84 to 98°]", "H": "1 O at 0.98 Å, facing 1 O at 1.74 Å (O–H···O 170°)", "As": "4 O (1 at 1.69, 2 at 1.70 and 1 at 1.71 Å) [AsO₄ tetrahedron, angles 102 to 115°]", "O1": "1 H at 0.98 Å, 2 Co at 1.97 and 1.98 Å (Co–O–Co 98°) and 1 Ca at 2.30 Å", "O2": "1 As at 1.71 Å, 2 Co at 2.12 and 2.19 Å and 1 Ca at 2.48 Å", "O3": "1 As at 1.69 Å and 2 Ca at 2.51 and 2.54 Å", "O4 and O5": "1 As at 1.70 Å, 1 Co at 2.17 Å (As–O–Co 121 to 122°) and 2 Ca at 2.43 to 2.69 Å"}, "shortest_distances_of_other_pairs_Å": {"Co–Co": 2.97, "Ca–Co": 3.43}, "lowest_mixture_of_other_formulas": [{"formula": "Ca5(AsO4)3(OH)", "space_group": "P6_3", "share_of_atoms": 0.489, "formation_energy_eV_per_atom": -2.561, "structure_is_from": "the Materials Project"}, {"formula": "Co2(AsO4)(OH)", "space_group": "Pnnm", "share_of_atoms": 0.4, "formation_energy_eV_per_atom": -1.389, "structure_is_from": "the Materials Project"}, {"formula": "Co(OH)2", "space_group": "C2/m", "share_of_atoms": 0.111, "formation_energy_eV_per_atom": -1.163}], "energy_above_that_mixture_meV_per_atom": -27}, "measured": ["Measured at an unlisted temperature: a = 5.916 Å, b = 7.492 Å and c = 8.995 Å (Yang et al., Acta Crystallographica E, 2007; COD 2212401). The relaxed volume is 0.1% larger. In the measured cell, the relaxed fractional coordinates put every atom but H within 0.04 Å of its measured place, and every H within 0.18 Å. A measured place of H is often rough, above all where it was found with X-rays, which hardly see H and put it too near the atom that it is bonded to.", "Measured: density 4.24 g/cm³ (cobaltaustinite).", "Measured: volume 11.07 Å³/atom (273 K, diffraction)."], "structure": {"cell": {"a": 5.929, "b": 7.502, "c": 8.976}, "sites": [["Ca", "4a", 0.0235, 0.1299, 0.3296], ["Co", "4a", 0.2445, 0.2586, 0.9938], ["H", "4a", 0.0179, 0.9879, 0.0235], ["As", "4a", 0.0175, 0.6209, 0.821], ["O", "4a", 0.0057, 0.1024, 0.0746], ["O", "4a", 0.0105, 0.9457, 0.5584], ["O", "4a", 0.0921, 0.7894, 0.9362], ["O", "4a", 0.2316, 0.149, 0.7697], ["O", "4a", 0.2423, 0.6019, 0.7049]], "relaxed_in": "r²SCAN+U (U = 2.3 eV on Co)", "before_relaxation": {"source": "a measured one from the Crystallography Open Database", "space_group": "P2_12_12_1", "cell": {"a": 5.916, "b": 7.492, "c": 8.995}, "sites": [["Ca", "4a", 0.0223, 0.1294, 0.3289], ["Co", "4a", 0.2453, 0.2581, 0.9948], ["H", "4a", 0.01, 0.996, 0.006], ["As", "4a", 0.0156, 0.6205, 0.821], ["O", "4a", 0.0056, 0.1044, 0.074], ["O", "4a", 0.0088, 0.9433, 0.5613], ["O", "4a", 0.0879, 0.7875, 0.9364], ["O", "4a", 0.2327, 0.1479, 0.7695], ["O", "4a", 0.2403, 0.6025, 0.7055]]}}, "notes_on_the_results": {"notes": ["DFT reaches this structure both by itself and after a learned potential has taken the relaxation's first steps. No distortion of lower symmetry was looked for, except any that an order of spins or orbitals brings, so the crystal may be unstable against one.", "Through its 8 O, Ca shares edges with 2 Ca, 4 Co and 2 As, and corners with 2 Ca and 3 As. Through its 6 O, Co shares edges with 4 Ca and 2 Co, and corners with 4 As. Through its 4 O, As shares edges with 2 Ca, and corners with 3 Ca and 4 Co.", "The formation energy is relative to fcc Ca, Co's fitted energy, H₂ molecules, black As (not its usual form) and O₂'s fitted energy.", "The relaxed crystal is itself among the listed phases, one from the Materials Project, and the Materials Project or the COD lists a sample in its space group.", "Occupations of the d shells' natural orbitals, out of 1 for each spin, with U = 2.3 eV on Co: Co, majority 1.00 × 3, 0.99 × 2 and minority 0.99 × 2, 0.14, 0.09, 0.05.", "The electrons with a U may settle in several states, and this is the lowest that a search found in this cell.", "The band gap is direct, at Γ. The valence bands are as high at the zone-boundary point k = (0, 0.5, 0.5), to within 0.01 eV. Here k is in the reciprocal axes of the conventional cell."]}, "run_times": {"relaxation_and_ground_state": ["The learned potential PET-OMat, first guess at the structure, which DFT may not use (36 atoms): 10 s on 4 vCPUs (AMD EPYC).", "r²SCAN+U single point, 9 runs (36 atoms): from 18 s (24 k-points, light settings) to 65 s (24 k-points, spin-polarised) on 4 vCPUs (AMD EPYC), summing to 7.1 min.", "r²SCAN+U single point, 18 runs (spin-polarised): from 13 s (36 atoms, 36 k-points, light settings) to 2.0 min (36 atoms, 120 k-points) on 16 vCPUs, summing to 12 min.", "r²SCAN+U search for the lowest filling of the orbitals, 3 runs (36 atoms, 8 k-points, spin-polarised, light settings): 41 s to 7.5 min each on 4 vCPUs (AMD EPYC), summing to 15 min.", "r²SCAN+U relaxation, 2 runs (36 atoms, spin-polarised, 6 steps): 24 s (16 k-points) and 37 s (24 k-points) on 16 vCPUs (AMD EPYC).", "r²SCAN+U single point with band energies, 2 runs (36 atoms, 120 k-points, spin-polarised): 50 s (bands at 20 k-points) and 2.3 min (bands at 73 k-points) on 16 vCPUs (AMD EPYC).", "Together these used 5.7 vCPU-hours."]}}